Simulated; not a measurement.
{"formula": "C13H12N4O4", "space_group": "P2_1", "property": "refractive index and optical absorption", "method": {"name": "r²SCAN+rVV10 by independent particles, moved to HSE06's gap, without excitons, local fields, phonons or spin–orbit coupling", "program": "dft", "known_error": "In our tests on three crystals of molecules or rare-gas atoms the refractive index was 6 to 9% too high, partly because their relaxed cells are denser than the measured ones."}, "notes": ["Local fields, which are strong in a molecule or a molecular ion, would lower the index most along its bonds, and can halve the birefringence, though they hardly changed a carbonate's.", "The onsets rest on HSE06's gap, which is too narrow in such crystals, and leave out excitons, which lower a real edge and so take back much of that error, or reverse it. In our two tests, that gap lay 0.3 and 0.4 eV above the measured edge of absorption.", "Coordinates of k are in the reciprocal axes of the conventional cell.", "The remaining notes are on the crystal's structure and ground state.", "In a crystal of molecules, the gap in r²SCAN+rVV10 was typically 35 to 45% narrower than by G₀W₀ in our tests."], "values": {"refractive_index_at_long_wavelengths": 1.88, "electronic_permittivity": 3.55, "refractive_index_at_589_nm": 2.01, "refractive_index_at_589_nm_by_polarisation": {"at 26° from c": 1.72, "along b": 1.93, "at 22° from a": 2.32}, "birefringence_at_long_wavelengths": 0.454, "birefringence_at_589_nm": 0.602, "abbe_number": 7.0, "onset_of_direct_absorption_at_1_per_μm_eV": 2.95, "onset_above_band_gap_eV": 0.0, "onset_of_direct_absorption_at_10_per_μm_eV": 3.0, "direct_absorption_at_589_nm_per_μm": 0, "efficiency_of_an_ideal_solar_cell_0.5_μm_thick_by_direct_absorption_percent": 5.2}, "structure": {"cell": {"a": 8.197, "b": 8.477, "c": 8.799, "beta": 94.52}, "sites": [["C", "2a", 0.0067, 0, 0.3987], ["C", "2a", 0.0201, 0.6168, 0.7112], ["C", "2a", 0.1123, 0.4665, 0.5015], ["C", "2a", 0.1476, 0.257, 0.863], ["C", "2a", 0.1662, 0.7017, 0.7194], ["C", "2a", 0.1743, 0.1259, 0.7715], ["C", "2a", 0.2575, 0.5524, 0.5072], ["C", "2a", 0.2699, 0.3679, 0.8905], ["C", "2a", 0.2823, 0.671, 0.6167], ["C", "2a", 0.3458, 0.3934, 0.2809], ["C", "2a", 0.389, 0.5213, 0.399], ["C", "2a", 0.415, 0.3445, 0.8249], ["C", "2a", 0.4377, 0.2048, 0.7364], ["H", "2a", 0.0723, 0.1401, 0.21], ["H", "2a", 0.0767, 0.0413, 0.7472], ["H", "2a", 0.09, 0.3726, 0.4191], ["H", "2a", 0.1205, 0.9342, 0.4076], ["H", "2a", 0.1898, 0.791, 0.8064], ["H", "2a", 0.2325, 0.4226, 0.2132], ["H", "2a", 0.2513, 0.4729, 0.9566], ["H", "2a", 0.3288, 0.7463, 0.2994], ["H", "2a", 0.3297, 0.2795, 0.3359], ["H", "2a", 0.3945, 0.739, 0.6227], ["H", "2a", 0.4438, 0.382, 0.2046], ["H", "2a", 0.5024, 0.4884, 0.4656], ["O", "2a", 0.025, 0.8938, 0.9933], ["O", "2a", 0.1223, 0.6925, 0.1233], ["O", "2a", 0.3459, 0.9643, 0.2336], ["O", "2a", 0.4819, 0.0697, 0.0583], ["N", "2a", 0.0093, 0.7823, 0.0805], ["N", "2a", 0.3138, 0.0995, 0.7126], ["N", "2a", 0.4231, 0.6711, 0.3241], ["N", "2a", 0.4632, 0.9664, 0.1531]], "relaxed_in": "r²SCAN+rVV10", "starting_structure": "a measured one from the Crystallography Open Database"}, "ground_state": {"method": "r²SCAN+rVV10", "program": "dft", "energy_above_hull_meV_per_atom": 408, "magnetic_order": "none"}, "notes_on_the_results": {"notes": ["Every transition is moved up by 0.78 eV, which makes the least direct gap 2.95 eV, as in HSE06. That is also its band gap.", "The transition across r²SCAN+rVV10's least direct gap, at the zone-boundary point k = (0.5, 0, 0), is weak: its Kane energy 2|p|²/m is 0.13 eV, as a mean over polarisations. The first transition at that point whose mean Kane energy is 1 eV or more lies 2.14 eV higher. But absorption is strong just above that gap, so the transition across the least direct gap doesn't describe the edge.", "Some polarisation reaches 1 per μm at 2.95 eV, and at 3.04 eV all of them do, a spread of 0.09 eV. The first polarisation lies along b and the last nearly perpendicular to the ab plane, 90° apart.", "Up to 10 eV, the mean ε₂, smoothed by 0.1 eV, has 5 peaks, of which the lowest in energy and the most prominent are 4.1 at 3.5 eV, 3.8 at 5.4 eV, 5.8 at 6.1 eV and 1.5 at 7.2 eV.", "Sunlight (AM1.5G) offers 2.2 mA/cm² above the band gap of 2.95 eV, of which a film 500 nm thick on a mirror, with no reflection at its front, absorbs 2.2. With only the radiative loss of a perfect absorber with that gap, a film's efficiency would be 5.2%."]}, "run_times": {"this_property": ["HSE06 single point with band energies (66 atoms, 3×3×3 k-mesh, bands at 7 k-points): 76 s on 32 vCPUs (Intel Xeon).", "r²SCAN+rVV10 single point with independent-particle optics (66 atoms, 36 k-points, 261 bands, k·p interpolation between the k-points): 2.2 min on 16 vCPUs (Intel Xeon).", "r²SCAN+rVV10 single point with independent-particle optics (66 atoms, 36 k-points, 1 k-point for the optics, 84 empty bands): 58 s on 16 vCPUs (Intel Xeon).", "Together these used 91 vCPU-minutes."]}}